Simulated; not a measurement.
{"formula": "Tl3MnNp2Te6", "space_group": "C2/m", "property": "magnetic ground state among collinear orders", "method": {"name": "r²SCAN+rVV10", "program": "dft", "known_error": "On compounds of Ce, Yb and the actinides in our tests, it told rightly whether a magnet has a net moment or is an antiferromagnet in 29 of 41, and gave moments to 30 of 43 that have no magnetic order."}, "notes": ["The moments are spins alone, and a site's is that within a sphere whose radius is about 0.4 of its atom's shortest bond.", "A label such as Te1 counts that element's sites, in the structure's order.", "The values with spin–orbit coupling rest on a further run, with no atom moved and the spins started along c. All the others leave it out. A small change in an actinide's spin doesn't show that the coupling matters little.", "The polarisation is averaged over about 0.1 eV.", "Moments that are too large can reverse the polarisation's sign, as they do in iron.", "A partly filled 5f shell has several states in r²SCAN, and a calculation can end in one that is up to 0.1 eV per atom above the lowest, with another gap and another ranking of the magnetic orders. In our tests, r²SCAN's volumes for metals with moments on uranium, plutonium or americium ran from 6% too small to 15% too large.", "The moments on neptunium are the spins alone, without the orbital moment, which opposes the spin and is usually as large or larger. The real moments on neptunium, and their order, may be quite different, and in many such metals they vanish.", "In our tests, without rVV10, r²SCAN made most magnetic metals' net moments too large, a few by over half. A weak moment can be several times too large, and even a large one may not be real."], "caution": "Some of these results are doubtful; see the notes after them.", "structure": {"cell": {"a": 7.615, "b": 13.147, "c": 8.436, "beta": 107.79}, "sites": [["Tl", "2a", 0, 0, 0], ["Tl", "4g", 0, 0.3251, 0], ["Mn", "2d", 0, 0.5, 0.5], ["Np", "4h", 0, 0.1651, 0.5], ["Te", "4i", 0.2537, 0, 0.7193], ["Te", "8j", 0.2292, 0.3413, 0.7101]], "relaxed_in": "r²SCAN+rVV10", "starting_structure": "a calculated one from the Alexandria database"}, "values": {"magnetic_order": "ferromagnetic", "kind_of_order_is_decided_in_this_method": true, "net_moment_μB_per_formula_unit": 12.07, "magnetisation_T": 0.35, "site_moments_μB": {"Mn": 4.45, "Np": 3.69, "Te1": -0.06, "Te2": -0.07}, "spin_polarisation_at_fermi_level_percent": 90, "with_spin_orbit": {"sizes_of_spin_moments_μB": {"Mn": 4.46, "Np": 3.53}, "net_spin_moment_μB_per_formula_unit": 11.85}, "without_it_on_the_same_k_points": {"sizes_of_spin_moments_μB": {"Mn": 4.45, "Np": 3.69}, "net_spin_moment_μB_per_formula_unit": 12.01}, "list_of_orders": [{"order": "parallel spins", "energy_meV_per_magnetic_atom": 0}, {"order": "spins opposed in none of the Np–Np pairs at 4.34 Å, none of the Mn–Np pairs at 4.38 Å, none at 4.40 Å and all at 8.41 Å", "energy_meV_per_magnetic_atom": 4.1}, {"order": "spins opposed in none of the Np–Np pairs at 4.34 Å, half of the Mn–Np pairs at 4.38 Å, none at 4.40 Å and none at 8.41 Å", "energy_meV_per_magnetic_atom": 16.2}, {"order": "Mn opposed to Np (spins opposed in none of the Np–Np pairs at 4.34 Å, all of the Mn–Np pairs at 4.38 Å, all at 4.40 Å and all at 8.41 Å)", "energy_meV_per_magnetic_atom": 24}, {"order": "spins opposed in all of the Np–Np pairs at 4.34 Å, half of the Mn–Np pairs at 4.38 Å, all at 4.40 Å and half at 8.41 Å", "energy_meV_per_magnetic_atom": 35}]}, "ground_state": {"method": "r²SCAN+rVV10", "program": "dft", "energy_above_hull_meV_per_atom": 35}, "notes_on_the_results": {"notes": ["By their coarse meshes of k-points, the list's energies can be several meV off.", "This is the lowest state found from 12 collinear starts. The list's distances and energies, per Mn or Np atom, are from rougher runs with fewer k-points, on the structure relaxed from parallel spins. With the two compared states relaxed and with the full k-points, the best other state lies 7.7 meV per Mn or Np atom higher. The list leaves out further states, from +18.3 up.", "The ground state's Fermi level lies about 0.5 eV below a gap of about 0.5 eV, with 1 hole between them for every 12 atoms. It isn't a half-metal: the minority spin has a gap of 1.17 eV, but the Fermi level lies 0.27 eV below it. DFT can miss strong correlation in the 5f bands of neptunium, so the real states at the Fermi level may be quite different."]}}